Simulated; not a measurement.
{"formula": "ZnBeTe2", "space_group": "Pmn2_1", "property": "electronic permittivity and Born charges", "method": {"name": "HSE06 perturbation theory, with the ions held, on the structure from r²SCAN+rVV10", "program": "dft", "known_error": "In our tests of HSE06 on 19 crystals without moments, the electronic permittivity was typically 2% from the measured one, and at worst 35% too low."}, "notes": ["Those differ slightly, which adds to the error of any difference between the runs, and can by itself fail a check.", "The indices and the reflectance, at normal incidence, hold well below the gap and above the vibrations, and the polarisability is by Clausius and Mossotti's relation. A single permittivity is a mean over directions, and the single index and the reflectance follow from the mean electronic permittivity. The principal indices are listed lowest first, and the birefringence is their spread.", "Tensors have x along a and y in the plane of a and b, and a Born tensor is that of the atom at its site's listed position, with a row for each direction of the field. An element's sites are numbered in the structure's order.", "The structure's stability wasn't tested in HSE06.", "The values leave out spin–orbit coupling.", "The remaining notes are on the crystal's structure and ground state.", "The gap in r²SCAN+rVV10 is typically 20 to 30% too narrow, by our tests.", "With spin–orbit coupling a gap in r²SCAN+rVV10 is usually too narrow, so it needn't be nearer the real one than the gap without."], "caution": "Some of these results are doubtful; see the notes after them.", "structure": {"cell": {"a": 4.134, "b": 8.298, "c": 5.859}, "sites": [["Zn", "2a", 0, 0.1342, 0], ["Be", "2a", 0, 0.6169, 0.0014], ["Te", "2a", 0, 0.3887, 0.2672], ["Te", "2a", 0, 0.8625, 0.229]], "relaxed_in": "r²SCAN+rVV10", "starting_structure": "a calculated one from the Alexandria database"}, "values": {"electronic_permittivity": 7.1, "refractive_index": 2.66, "principal_refractive_indices": [2.654, 2.658, 2.681], "birefringence": 0.027, "reflectance_below_the_gap": 0.206, "electronic_polarisability_Å3_per_formula_unit": 16.1, "electronic_permittivity_tensor": [[7.04, 0, 0], [0, 7.19, 0], [0, 0, 7.07]], "born_charges_e": [{"site": "Zn", "mean": 1.93, "tensor": [[1.88, 0, 0], [0, 1.97, 0.04], [0, -0.09, 1.94]]}, {"site": "Be", "mean": 1.51, "tensor": [[1.56, 0, 0], [0, 1.49, 0], [0, 0.12, 1.48]]}, {"site": "Te1", "mean": -1.64, "tensor": [[-1.7, 0, 0], [0, -1.56, 0.02], [0, 0.04, -1.64]]}, {"site": "Te2", "mean": -1.81, "tensor": [[-1.74, 0, 0], [0, -1.9, -0.07], [0, -0.06, -1.78]]}]}, "ground_state": {"method": "r²SCAN+rVV10", "program": "dft", "energy_above_hull_meV_per_atom": 13, "magnetic_order": "none"}, "notes_on_the_results": {"notes": ["The field's k-mesh was a little too coarse. So HSE06's response is corrected by two thirds of the change that r²SCAN shows from that mesh to a converged one, since HSE06's electronic permittivity changed by about that share in our tests. Uncorrected, the mean electronic permittivity is 7.03."]}, "run_times": {"this_property": ["HSE06 single point (8 atoms, 24 k-points): 15 s on 16 vCPUs (AMD EPYC).", "HSE06 DFPT permittivity and Born charges with their ground state (8 atoms, 24 k-points): 6.6 min on 16 vCPUs (AMD EPYC).", "HSE06 DFPT permittivity and Born charges with their ground state (8 atoms, 108 k-points): 16 min on 32 vCPUs (AMD EPYC).", "r²SCAN DFPT permittivity and Born charges with their ground state (8 atoms, 24 k-points): 83 s on 4 vCPUs (AMD EPYC).", "r²SCAN DFPT permittivity and Born charges with their ground state (8 atoms, 108 k-points): 71 s on 16 vCPUs (AMD EPYC).", "r²SCAN DFPT permittivity and Born charges with their ground state (8 atoms, 80 k-points, 350-point k-mesh for the density and further k-points of its own for the field's response): 47 s on 16 vCPUs (AMD EPYC).", "Together these used 11 vCPU-hours."]}}